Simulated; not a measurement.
{"formula": "Y8CoGa2", "space_group": "C2/m", "property": "relaxed structure and formation energy", "method": {"name": "r²SCAN", "program": "dft", "known_error": "On magnetic metals in our tests, it missed measured formation enthalpies by 0.08 eV per atom and volumes by 2% on average. Its competing phases and elements may have used any of our builds. Put on one zero, their energies agreed within 0.13 meV per atom in nine of ten, but about one magnetic run in fifty ended in another state."}, "notes": ["A learned potential took the relaxation's first steps, and DFT finished it. No distortion of lower symmetry was looked for, except any that an order of spins or orbitals brings, so the crystal may be unstable against one.", "The hull is built from a list of measured and predicted phases of these elements, in the same method. Most of those were relaxed by a learned potential and then loosely by DFT, which in a few left the potential's cell as it was.", "In our tests the cohesive energies of 22 transition metals missed by 0.4 eV per atom on average, and a compound carries its elements' errors in proportion.", "The states at the Fermi level are averaged over about 0.1 eV.", "A label such as Y1 counts that element's sites, in the structure's order.", "The formation energy is relative to hcp Y (ferromagnetic in r²SCAN, unlike the real metal; the moments lower that metal by about 40 meV per Y atom), ferromagnetic fcc Co (lower in r²SCAN than its usual form) and α-Ga.", "Our list of phases has no other structure of this formula, so none was compared.", "r²SCAN puts the magnetic metals Cr, Fe and Co too low in energy beside many of their compounds, so one that has been made can seem unstable, most of all where that element is among its competing phases. In our tests, the formation energies of CoSb, Co₂P, Zr₂Co, HfCo₂, FeGe, FeSi and Cr₃Si lay about 0.1 to 0.2 eV per atom above measured ones, but those of Pt's alloys with Cr or Fe (CrPt₃, FePt, FePt₃ and Fe₃Pt) lay about as far below.", "r²SCAN can give a metal moments that are too large, or that the real one lacks, and can choose the wrong order."], "caution": "Some of these results are doubtful; see the notes after them.", "structure": {"cell": {"a": 18.437, "b": 4.967, "c": 6.608, "beta": 103.8}, "sites": [["Y", "4i", 0.0888, 0, 0.4531], ["Y", "4i", 0.1546, 0, 0.9774], ["Y", "4i", 0.2936, 0, 0.6795], ["Y", "4i", 0.4756, 0, 0.2105], ["Co", "2a", 0, 0, 0], ["Ga", "4i", 0.3138, 0, 0.2488]], "relaxed_in": "r²SCAN", "before_relaxation": {"source": "a calculated one from the Alexandria database", "space_group": "C2/m", "cell": {"a": 18.247, "b": 4.942, "c": 6.607, "beta": 102.16}, "sites": [["Y", "4i", 0.0894, 0, 0.4528], ["Y", "4i", 0.1494, 0, 0.9781], ["Y", "4i", 0.2903, 0, 0.6826], ["Y", "4i", 0.4773, 0, 0.2162], ["Co", "2a", 0, 0, 0], ["Ga", "4i", 0.3121, 0, 0.2457]]}}, "values": {"formation_energy_eV_per_atom": -0.251, "energy_above_hull_meV_per_atom": 73, "cohesive_energy_eV_per_atom": 4.19, "band_gap_eV": 0.0, "states_at_fermi_level_per_eV_per_atom": 0.7, "unenhanced_sommerfeld_coefficient_mJ_per_K2_per_mol_of_atoms": 1.64, "density_g_per_cm3": 5.14, "volume_Å3_per_atom": 26.71, "magnetic_order": "antiferromagnetic", "kind_of_order_is_decided_in_this_method": false, "net_moment_μB_per_formula_unit": 0.0, "dimensions_of_bonding": 3, "is_polar": false, "nearest_neighbours_Å": {"Y–Co": 2.89, "Y–Ga": 2.96}, "neighbours": {"Y1": "1 Co at 3.05 Å, 10 Y at 3.39 to 3.71 Å and 2 Ga at 3.40 Å", "Y2": "1 Co at 2.89 Å, 3 Ga (2 at 3.03 and 1 at 3.05 Å) and 7 Y at 3.34 to 3.63 Å", "Y3": "4 Ga (1 at 2.96, 2 at 3.28 and 1 at 3.69 Å) and 8 Y at 3.34 to 3.71 Å", "Y4": "2 Co at 2.93 Å, 1 Ga at 3.05 Å and 8 Y at 3.12 to 3.72 Å", "Co": "8 Y (2 at 2.89, 4 at 2.93 and 2 at 3.05 Å) [cube]", "Ga": "10 Y at 2.96 to 3.69 Å"}, "lowest_mixture_of_other_formulas": [{"formula": "Y8CoGa3", "space_group": "P6_3mc", "share_of_atoms": 0.727, "formation_energy_eV_per_atom": -0.436, "structure_is_by_analogy": true}, {"formula": "Y", "share_of_atoms": 0.212}, {"formula": "YCo", "space_group": "R-3m", "share_of_atoms": 0.061, "formation_energy_eV_per_atom": -0.116, "structure_is_from": "the Materials Project"}], "energy_above_that_mixture_meV_per_atom": 73}, "notes_on_the_results": {"notes": ["The magnetic order is undecided, since the lowest states are too close to rank with confidence."]}, "run_times": {"relaxation_and_ground_state": ["The learned potential PET-OMat, first guess at the structure, which DFT may not use (11 atoms): 11 s on 4 vCPUs (AMD EPYC).", "r²SCAN single point, 2 runs (11 atoms): 26 s (36 k-points, spin-polarised) and 30 s (120 k-points, light settings) on 4 vCPUs.", "r²SCAN single point, 11 runs (spin-polarised): from 17 s (11 atoms, 120 k-points, light settings) to 1.7 min (44 atoms, 40 k-points, light settings) on 16 vCPUs (AMD EPYC), summing to 7.4 min.", "r²SCAN relaxation, 2 runs (spin-polarised): 49 s (11 atoms, 144 k-points, 6 steps) and 72 s (22 atoms, 64 k-points, 5 steps) on 16 vCPUs (AMD EPYC).", "r²SCAN single point with band energies (22 atoms, 160 k-points, bands at 128 k-points, spin-polarised): 2.0 min on 16 vCPUs (AMD EPYC).", "Together these used 3.1 vCPU-hours."]}}